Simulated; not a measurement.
{"formula": "EuIn2", "space_group": "P6_3/mmc", "property": "Mössbauer parameters", "of": {"nucleus": "151Eu"}, "method": {"name": "r²SCAN", "program": "dft", "known_error": "In our tests its isomer shifts missed 26 measured ones by 1.3 mm/s on average, of a range of 14."}, "notes": ["The parameters are for atoms at rest. Velocities are for the γ ray of 21.54 keV. The coupling is eQVzz, for the ground level's tabulated quadrupole moment Q of +903 mb (Stone, IAEA, INDC(NDS)-0833, 2021).", "The isomer shift is against EuF₃, from the density at the nucleus by a straight line that is fitted to the measured shifts of 26 sites. It spreads the shifts of Eu(II) about half as widely again as they are measured. For Eu(III) it has held only in oxides and a fluoride. Beside Cl and Br, r²SCAN left that ion partly divalent, and its shift 4 mm/s too low. We haven't compared this nucleus's calculated couplings with measured ones.", "Spin–orbit coupling is left out, which can move the gradients at and beside Eu and In. In our tests it moved some heavy elements' by next to nothing, and Bi's in Bi₂Se₃ by over half.", "The gradients are those of the magnetic state, whose order, uneven filling of the orbitals or slight distortion can give a site a gradient or an asymmetry that the structure's symmetry forbids.", "In a metal, Eu that is really trivalent or of intermediate valence can come out too nearly divalent, with a shift that is several mm/s too low.", "The remaining notes are on the crystal's structure and ground state.", "r²SCAN puts Eu's filled 4f levels too high, which narrows the gap of a compound of divalent Eu or closes it, and its volume can be 5% too small.", "r²SCAN can choose the wrong magnetic order in a metal."], "caution": "The crystal's structure or ground state is in some doubt; see the notes after the results.", "structure": {"cell": {"a": 4.989, "c": 7.838}, "sites": [["Eu", "2b", 0, 0, 0.25], ["In", "4f", "1/3", "2/3", 0.0453]], "relaxed_in": "r²SCAN", "starting_structure": "a measured one from the Crystallography Open Database"}, "values": {"sites": {"Eu": {"isomer_shift_mm_per_s": -10.4, "quadrupole_coupling_mm_per_s": -1.31, "Vzz_1e21_V_per_m2": -1.04, "asymmetry": 0, "Vzz_axis": "along c"}}}, "ground_state": {"method": "r²SCAN", "program": "dft", "energy_above_hull_meV_per_atom": 0, "magnetic_order": "ferromagnetic"}, "notes_on_the_results": {"notes": ["No hyperfine field is given, since in our tests at Eu and Gd its contact part was 3 to 8 times the whole measured field.", "The remaining notes are on the crystal's structure and ground state.", "Learned potentials relaxed some other structures of this formula and put them higher, and DFT didn't calculate them, so one may still be lower."]}, "run_times": {"this_property": ["r²SCAN single point with electric field gradients, 2 runs (6 atoms, spin-polarised): 23 s (1,352 k-points) and 50 s (3,179 k-points) on 16 vCPUs (AMD EPYC)."]}}